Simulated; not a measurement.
{"formula": "Ta2W3Mo", "space_group": "Cmmm", "property": "Bader charges", "method": {"name": "r²SCAN, with Bader's analysis of the density", "program": "our DFT code", "known_error": "In our tests on over 100 crystals, our DFT code's and VASP's mean charges of an element differed by 0.01 e in the median, and by about 0.3 e at most, in perchlorates, where our DFT code's match a calculation with all the electrons."}, "notes": ["Sites are numbered by element in the order of the structure's list, and are given only where an element's atoms differ by 0.05 e or more.", "A Bader charge is not an oxidation state: in a salt it's usually smaller, and in an alloy it also counts how the atoms share the space.", "Our own script averages the atoms' charges, and gives any maximum of the density on a bond between two like atoms of a non-metal or metalloid to those atoms.", "Electrons between the atoms, as in an electride, count as an atom's unless the density has a maximum there.", "The values leave out spin–orbit coupling."], "structure": {"cell": {"a": 4.524, "b": 13.571, "c": 6.42}, "sites": [["Ta", "2a", 0, 0, 0], ["Ta", "2d", 0, 0, 0.5], ["Ta", "4i", 0, 0.3331, 0], ["W", "4l", 0, 0.5, 0.253], ["W", "8n", 0, 0.168, 0.2547], ["Mo", "4j", 0, 0.3334, 0.5]], "relaxed_in": "r²SCAN", "starting_structure": "a calculated one from the Alexandria database"}, "values": {"mean_charges_e": {"Ta": 0.71, "W": -0.49, "Mo": 0.07}, "charges_of_unlike_sites_e": {"W1": -0.54, "W2": -0.47}, "mean_basin_volumes_Å3": {"Ta": 14.5, "W": 18.1, "Mo": 15.4}}, "ground_state": {"method": "r²SCAN", "program": "our DFT code", "energy_above_hull_meV_per_atom": 40, "magnetic_order": "none"}, "run_times": {"this_property": ["Our DFT code, r²SCAN single point with Bader charges (12 atoms, 432 k-points): 70 s on 4 vCPUs (AMD EPYC)."]}}